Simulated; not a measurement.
{"formula": "Rb3CaMn2Br9", "space_group": "P-3m1", "property": "orbital make-up of the electronic states", "method": {"name": "r²SCAN+U+rVV10 (U = 1.7 eV on Mn), with Löwdin's projections of the states", "program": "our DFT code", "known_error": "In our tests on eleven compounds of Cr to Ni, VASP's U, which acts on other orbitals than our DFT code's, gave the d states 1 to 9 points more of the valence edge, in one made the lowest empty state another band's, and moved the d states' centre up by up to 0.4 eV and the anion's p down by up to 0.6 in the five where those were compared, while another choice of orbitals often changes a share by 10 to 60% of itself."}, "notes": ["Our DFT code projects the states on free atoms' orbitals, made orthogonal by Löwdin's method, and our own script averages over energy, so counts and shares are approximate.", "A shell's centre is the mean energy of the middle 80% of its filled states, over all its element's atoms, and its marks are the means around their 10% and 90% points. Its count includes its share of the bonds, so a formally empty shell has one too.", "Energies are from the valence-band top, and states are counted down to −12 eV, or −17 for Rb 4p and Br 4p. A shell may have gaps between its marks, so its centre is a mean and needn't be a level. Weight in a distant band can pull a mark far out, and the centre too.", "The U lowers the filled states of the shell that it acts on and raises the empty ones, so these figures depend on its size.", "The shares of the highest filled and the lowest empty state are means over any states that are degenerate with them. Those within 0.3 eV can differ, since a flatter band nearby can outweigh that state.", "The rest of the states lies in shells that aren't named, such as most elements' outer s, or in no orbital, as between the atoms. At the lowest empty state it is so large that the named shells are a poor description. Most metals' empty p shells aren't projected on, so their neighbours' counts and shares take in part of that weight.", "The empty d shell of Ca is projected on for the shares, and not for the counts.", "The d shell of Ca is wide enough to take in part of the neighbours' states, so its weight in the filled states can be too high.", "These states are calculated without spin–orbit coupling, which would split Br 4p and Rb 4p.", "The remaining notes are on the crystal's structure and ground state.", "In our tests on five chlorides and bromides, the gap in r²SCAN with a U was up to 1.5 eV too narrow.", "r²SCAN+U+rVV10 can choose the wrong magnetic order, or give one to a crystal that really has none."], "structure": {"cell": {"a": 7.666, "c": 9.41}, "sites": [["Rb", "1a", 0, 0, 0], ["Rb", "2d", "1/3", "2/3", 0.3275], ["Ca", "1b", 0, 0, 0.5], ["Mn", "2d", "1/3", "2/3", 0.8394], ["Br", "3e", 0.5, 0, 0], ["Br", "6i", 0.1715, 0.8285, 0.6746]], "relaxed_in": "r²SCAN+U+rVV10 (U = 1.7 eV on Mn)", "starting_structure": "a calculated one from the Alexandria database"}, "values": {"filled_shells": {"Rb 4p": {"electrons_per_atom": 6.0, "centre_eV": -9.48, "lower_mark_eV": -9.5, "upper_mark_eV": -9.4}, "Mn 3d": {"electrons_per_atom": 5.2, "centre_eV": -2.89, "lower_mark_eV": -3.8, "upper_mark_eV": -0.7}, "Br 4p": {"electrons_per_atom": 5.7, "centre_eV": -1.4, "lower_mark_eV": -3.1, "upper_mark_eV": -0.3}}, "shares_within_0.3_eV_of_the_valence_band_top_percent": {"Br 4p": 85, "Mn 3d": 13, "Ca 3d": 1, "the rest": 2}, "shares_within_0.3_eV_of_the_conduction_band_bottom_percent": {"Mn 3d": 77, "Ca 3d": 3, "Br 4p": 3, "the rest": 16}, "shares_of_the_highest_filled_state_percent": {"Br 4p": 77, "Mn 3d": 20, "Ca 3d": 1, "the rest": 1}, "shares_of_the_lowest_empty_state_percent": {"Br 4p": 4, "the rest": 96}}, "ground_state": {"method": "r²SCAN+U+rVV10", "program": "our DFT code", "energy_above_hull_meV_per_atom": 29, "magnetic_order": "antiferromagnetic"}, "notes_on_the_results": {"notes": ["The highest energy at which Rb 4p holds most of the states is −9.42 eV, and the next band begins 5.05 eV above that."]}, "run_times": {"this_property": ["Our DFT code, r²SCAN+U+rVV10 single point with density of states, 2 runs (15 atoms, 48 k-points, 486-point k-mesh for the density of states, spin-polarised): 92 to 93 s each on 16 vCPUs (Intel Xeon).", "Of these, the runs added for the analysis of the shells (methods run: r²SCAN+U+rVV10) used 25 vCPU-minutes.", "Of these, the runs added for the analysis of the band edges (methods run: r²SCAN+U+rVV10) used 25 vCPU-minutes.", "A calculation may also rest on runs that weren't added for it."]}}